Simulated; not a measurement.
{"formula": "Nb2O5", "space_group": "C2/c", "property": "a dopant's or impurity's charge states, levels and formation energy", "of": {"defect": "interstitial Na"}, "series": ["Guests between the atoms in Nb2O5 (C2/c)", "Na between the atoms in different crystals"], "results": {"r²SCAN": {"method": {"name": "r²SCAN supercell at one k-point, searched from several starting structures in PBEsol, corrected for its size, and set against HSE06's band edges, with the energies of the states that are stable or nearly so from a larger supercell of 168 atoms", "program": "VASP 6.6.1 for the supercells and the alignment of the band edges, and our DFT code for the host's permittivities, gap in HSE06 and competing phases, with our own scripts for the search, the relaxations and the size correction", "known_error": "As it's run here, against 10 measured levels of interstitials (all in Si or Ge), this method was 0.08 eV off on average, or 7% of the gap (18% at worst), where guessing mid-gap is 27% off. Any that it didn't find in the gap (2) count as at its edge. That passed our mark. The tests of the method as it's run here weren't blind: the calculation, and our rules for which values count, were refined after results on those cases had been seen, though nothing was fitted to them. Formation energies were checked only for 8 interstitial 3d metals in Si, and were 0.43 eV (16%) from measured ones on average, and mostly too low.", "formation_energies": "They are VASP's, all lowered by 0.08 eV, which is our DFT code's difference from it on single points at a charge of +1, each with its own elements. That is because VASP's PAW files here are lighter."}, "values": {"host_band_gap_in_HSE06_eV": 4.06, "stable_charges": [1, 0], "further_charges_may_be_stable": true, "transition_levels": [{"charges": "+1/0", "rests_on": "the carrier's orbital in the distorted cell without it, which avoids self-interaction", "above_valence_band_eV": 3.85, "below_conduction_band_eV": 0.21}], "formation_energy_with_fermi_level_at_valence_band_top_eV": {"+1": -2.17, "0": 1.68}, "formation_energy_with_fermi_level_in_mid_gap_eV": -0.13, "growth_for_these_energies": {"favours_the_defect": "most", "chemical_potentials_from_elements_at_0_K_eV": {"Na": -2.23}, "in_equilibrium_with": ["solid NaNb₃O₈ (structure by analogy)", "solid Nb₁₂O₂₉ from the Materials Project"]}, "unpaired_electrons": {"+1": 0, "0": 1}}, "bader_charges": {"method": "Bader's partition of r²SCAN's density in our DFT code, on VASP's structures and spins, in units of e. They are usually much smaller than formal charges.", "by_the_cell's_charge": {"+1": {"guest": 0.85, "nearest_neighbours": [{"element": "O", "count": 6, "mean_charge": -1.17, "in_the_perfect_crystal": -1.12}]}}}, "second_code": {"method": "Our DFT code repeated the stable states in r²SCAN as single points on VASP's structures and spins, with its own PAW files and its own energies of the elements. It then searched each for a lower electronic state, with the spin free and the atoms held. The structures, the band edges, any change in a larger supercell and any hydrogen-like estimate are taken from the first calculation, so those aren't checked. For a localised carrier only the closed shell at its structure was repeated, since its energy is taken from that.", "levels_above_valence_band": {"(+1/0)": {"VASP_eV": 3.85, "dft_eV": 3.87, "difference_as_percent_of_the_gap": 0.6}}, "formation_energy_from_the_elements_in_mid_gap": {"VASP_eV": -2.29, "dft_eV": -2.37, "difference_as_percent": -3.3}, "search_by_charge": {"+1": "It found no state more than 0.05 eV lower."}}}, "HSE06": {"method": {"name": "HSE06 supercell at one k-point, with the atoms relaxed from where r²SCAN left them after a search in PBEsol, and corrected for its size, with r²SCAN's changes of energy in a larger supercell of 168 atoms", "program": "Our DFT code, after the semilocal runs in VASP 6.6.1, with our own scripts for the search, the relaxations and the size correction", "known_error": "As it's run here, against 9 measured levels of interstitials (all in Si or Ge), this method was 0.13 eV off on average, or 12% of the gap (28% at worst), where guessing mid-gap is 26% off. Any that it didn't find in the gap (2) count as at its edge. That missed our pass mark, since it lacked over a fifth of the levels. It gave no value for 1 more. The tests of the method as it's run here weren't blind: the calculation, and our rules for which values count, were refined after results on those cases had been seen, though nothing was fitted to them."}, "values": {"host_band_gap_eV": 4.08, "stable_charges": [1, 0], "further_charges_may_be_stable": true, "transition_levels": [{"charges": "+1/0", "above_valence_band_eV": 3.98, "below_conduction_band_eV": 0.1, "doubt": "One of its states may have a widely spread carrier, so it is less sure"}]}}, "DD-RSH-CAM": {"method": {"name": "DD-RSH-CAM supercell at one k-point, with the atoms relaxed from where r²SCAN left them after a search in PBEsol, and corrected for its size, with r²SCAN's changes of energy in a larger supercell of 168 atoms", "program": "Our DFT code, after the semilocal runs in VASP 6.6.1, with our own scripts for the search, the relaxations and the size correction", "known_error": "As it's run here, against 9 measured levels of interstitials (all in Si or Ge), this method was 0.23 eV off on average, or 20% of the gap (54% at worst), and mostly too high, where guessing mid-gap is 26% off. Any that it didn't find in the gap (2) count as at its edge. That missed our pass mark, since it lacked over a fifth of the levels. It gave no value for 1 more. The tests of the method as it's run here weren't blind: the calculation, and our rules for which values count, were refined after results on those cases had been seen, though nothing was fitted to them."}, "values": {"host_band_gap_eV": 4.82, "stable_charges": [1, 0], "further_charges_may_be_stable": true, "transition_levels": [{"charges": "+1/0", "above_valence_band_eV": 4.42, "below_conduction_band_eV": 0.4}], "capture_of_a_carrier": {"charge_before": 0, "captures": "hole", "zero_phonon_line_eV": 4.42, "relaxation_energy_eV": 0.82, "mean_phonon_energy_meV": 92, "huang_rhys_factor": 8.9, "classical_barrier_to_nonradiative_capture_eV": 3.95, "emission_peak_if_radiative_eV": 3.6, "emission_width_at_300_K_eV": 0.67}}}}, "agreement": "The functionals r²SCAN, HSE06 and DD-RSH-CAM agree that this defect can turn positive (a donor level), and that it is stable at a charge of +1 and 0. A level counts here however deep it is, and needn't dope the crystal. Further charges may be stable in each. The one level that can be compared is (+1/0): r²SCAN, HSE06 and DD-RSH-CAM put it 95%, 98% and 92% of the way up their gaps, and differ by 6% of the gap. These results aren't independent: the hybrids start from r²SCAN's structures and spins, or from each other's, and try no other charge, and r²SCAN takes HSE06's band edges.", "formation_energy_from_the_elements_in_mid_gap": {"about": "The guest comes from its element at 0 K, and any atom that it replaces returns to its own, so no compound limits their chemical potentials. The Fermi level is in the middle of HSE06's gap, and each method has its own lowest charge there. The elements have r²SCAN's structures and magnetic orders in each method, but for weak moments and moves worth under 0.05 eV, and any change that r²SCAN found in a larger supercell is added in each. Unless it's noted otherwise, the r²SCAN and rev-vdW-DF2 values are VASP's, shifted by our DFT code's difference from it on single points in r²SCAN. The HSE06 value comes from the same code and supercells as its levels, with no dispersion forces. The rev-vdW-DF2 value comes from single points in VASP on r²SCAN's structures and spins, at each charge within 0.5 eV of the lowest in r²SCAN. HSE06's and rev-vdW-DF2's formation energies haven't been checked against measurements.", "r²SCAN": {"program": "VASP, shifted towards our DFT code", "charge": 1, "energy_eV": -2.37}, "HSE06": {"program": "our DFT code", "charge": 1, "energy_eV": -2.25, "by_charge_with_fermi_level_at_valence_band_top_eV": {"+1": -4.29, "0": -0.31}}, "rev-vdW-DF2": {"program": "VASP, shifted towards our DFT code", "charge": 1, "energy_eV": -2.08}, "agreement": {"on_the_sign": "they agree", "spread_eV": 0.29, "spread_as_percent_of_the_mean_size": 13}}, "explaining_quantities": {"about": "These are for the first supercell, and the charges that came out stable, except those whose energy is only an estimate. Each functional relaxes from the last one's structure, and stops once it's predicted to gain under 8 meV more (16 in r²SCAN, after its first step), so distances may be a few hundredths of an Å off its own minimum, or still the last one's. One k-point can split bonds that should be equal, by as much as 6% for a soft centre in a narrow gap, and so a splitting of that size doesn't show a real distortion. A guest's move off its site may be false too. Orbitals are Kohn–Sham ones at the supercell's one k-point, which misses the band edges, and count from that functional's own valence-band top with no correction for the cell's charge, so they aren't transition levels. The nearest atoms needn't all be bonded.", "host_band_edges_on_r²SCAN's_structure_with_the_mean_potentials_aligned": {"r²SCAN": {"valence_band_top_eV": 0.0, "conduction_band_bottom_eV": 3.01}, "HSE06": {"valence_band_top_eV": -0.7, "conduction_band_bottom_eV": 3.36}}, "host_static_permittivity_in_r²SCAN_principal_values": [17.1, 30.3, 58.0], "r²SCAN": {"moments_and_shares": "within VASP's atomic spheres", "by_charge": {"+1": {"nearest_atoms_Å": {"O": [2.05, 2.06, 2.09, 2.2, 2.3, 2.42]}, "largest_move_of_a_host_atom_Å": 0.18, "the_cell's_moment_μB": 0, "highest_filled_orbital": {"eV": -0.13, "percent_on_the_guest": 0}, "lowest_empty_orbital": {"eV": 3.09, "percent_on_the_guest": 0}}, "0": {"nearest_atoms_Å": {"O": [2.05, 2.07, 2.12, 2.21, 2.3, 2.41]}, "largest_move_of_a_host_atom_Å": 0.18, "percent_of_the_trapped_carrier_on_the_guest": 0}}}, "HSE06": {"moments_and_shares": "Hirshfeld's and Voronoi's, in our DFT code", "by_charge": {"+1": {"nearest_atoms_Å": {"O": [2.08, 2.1, 2.12, 2.22, 2.32, 2.46]}, "largest_move_of_a_host_atom_Å": 0.15, "the_cell's_moment_μB": 0, "highest_filled_orbital": {"eV": -0.16, "percent_on_the_guest": 0}, "lowest_empty_orbital": {"eV": 4.26, "percent_on_the_guest": 0}}, "0": {"nearest_atoms_Å": {"O": [2.08, 2.1, 2.14, 2.22, 2.3, 2.45]}, "largest_move_of_a_host_atom_Å": 0.17, "the_cell's_moment_μB": 1, "moment_on_the_guest_μB": 0.01, "highest_filled_orbital": {"eV": 3.46, "percent_on_the_guest": 1}, "lowest_empty_orbital": {"eV": 4.24, "percent_on_the_guest": 0}}}}, "DD-RSH-CAM": {"moments_and_shares": "Hirshfeld's and Voronoi's, in our DFT code", "by_charge": {"+1": {"nearest_atoms_Å": {"O": [2.07, 2.1, 2.12, 2.21, 2.31, 2.46]}, "largest_move_of_a_host_atom_Å": 0.14, "the_cell's_moment_μB": 0, "highest_filled_orbital": {"eV": -0.16, "percent_on_the_guest": 0}, "lowest_empty_orbital": {"eV": 5.04, "percent_on_the_guest": 0}}, "0": {"nearest_atoms_Å": {"O": [2.07, 2.1, 2.14, 2.21, 2.29, 2.46]}, "largest_move_of_a_host_atom_Å": 0.16, "the_cell's_moment_μB": 1, "moment_on_the_guest_μB": 0.01, "highest_filled_orbital": {"eV": 3.44, "percent_on_the_guest": 1}, "lowest_empty_orbital": {"eV": 5.02, "percent_on_the_guest": 0}}}}}, "structure": {"host": {"relaxed_in": "r²SCAN", "relaxed_by": "our DFT code", "cell": {"a": 12.795, "b": 4.893, "c": 5.577, "beta": 104.55}, "sites": [["Nb", "8f", 0.1403, 0.2423, 0.2512], ["O", "4e", 0, 0.1056, 0.25], ["O", "8f", 0.1099, 0.4453, 0.9734], ["O", "8f", 0.2055, 0.07, 0.6279]], "starting_structure": "a measured one from the Crystallography Open Database"}, "defect_in_r²SCAN": {"supercell_vectors_Å": [[6.397, -7.339, 0.03], [-7.823, -2.446, 5.362], [-4.971, -7.339, -5.421]], "the_16_nearest_atoms_from_the_guest_by_charge_Å": {"+1": [["O", -0.48, 1.93, 0.51], ["O", 0.61, -0.94, 1.73], ["O", -1.71, -0.88, -0.82], ["O", 1.31, -1.44, -1.02], ["O", 0.17, 0.76, -2.17], ["O", 2.21, 0.96, -0.18], ["Nb", 1.33, -2.5, 0.48], ["Nb", -1.67, 0.14, -2.37], ["Nb", 1.36, 2.63, 0.46], ["Nb", 2.02, 0.13, -2.28], ["O", -0.51, -3.08, 0.43], ["Nb", 0.59, 0.15, 3.21], ["O", -2.29, -1.38, 1.93], ["Nb", -2.33, -2.43, 0.43], ["O", 1.59, 1.68, 2.51], ["Nb", -2.29, 2.52, 0.45]], "0": [["O", -0.57, 1.9, 0.53], ["O", 0.57, -0.97, 1.74], ["O", -1.73, -0.9, -0.81], ["O", 1.26, -1.49, -1.02], ["O", 0.14, 0.74, -2.17], ["O", 2.24, 0.86, -0.23], ["Nb", 1.29, -2.53, 0.49], ["Nb", -1.7, 0.11, -2.37], ["Nb", 1.31, 2.62, 0.46], ["Nb", 1.99, 0.12, -2.25], ["O", -0.55, -3.11, 0.44], ["Nb", 0.56, 0.12, 3.21], ["O", -2.31, -1.42, 1.94], ["O", 1.55, 1.65, 2.5], ["Nb", -2.33, 2.47, 0.45], ["Nb", -2.36, -2.45, 0.43]]}}}, "notes": {"on all the methods": ["Charges from +1 to −1 were calculated, in a supercell of 70 atoms whose images lie 9.7 Å apart. There, at one mean-value k-point, away from Γ, VASP relaxed 56 defect structures with PBEsol, and then, with r²SCAN, the best at each charge that the defect held. A relaxation stops, often at its first step in the second functional, once it is predicted to gain under 4 meV more in the first or 8 meV in the second (16 after its first step), and that gain is counted. One that runs out of steps may have up to 50 meV left. The size correction (after Kumagai and Oba) uses a static permittivity of 17 to 58 by axis. Of the structures in PBEsol, 36 began from random places, at charges of +1, 0 and −1, and twelve of these came to no usable end. Where PBEsol left other forms near the best there, the lowest few were relaxed in r²SCAN too. That stage found no clearly lower state that is counted.", "Only its likeliest places and some random ones were calculated, so a lower one may have been missed.", "A guest that takes a host atom's site, and leaves that atom between the others, can count as this defect too, but the search often misses such forms. The values aren't compared with those of the two as separate defects, which may cost less.", "Only the nearest neighbours are listed, so longer bonds may be left out.", "Every value leaves out spin–orbit coupling, which in r²SCAN hardly changes the host's gap.", "The host was relaxed with its symmetry kept. On a coarser k-mesh that both codes took, VASP's gap with the supercell's PAW files differs from our DFT code's in HSE06 by −0.085 eV (−2.1%), and in DD-RSH-CAM by −0.088 eV (−1.8%). The conduction-band bottom is set by our DFT code's gap, so depths below it from VASP's cells would change by as much against VASP's own.", "DD-RSH-CAM's share of exact exchange comes from the electronic permittivity in r²SCAN, and wasn't made self-consistent. Fitted to the screening in the random-phase approximation on r²SCAN's bands, its inverse range is 1.41 Å⁻¹.", "The search can still miss a lower structure. In 91 settled defects of a random sample, twelve further random starting structures at each charge that they held lowered the least energy at some Fermi level by over 0.1 eV in 11, in r²SCAN's first supercell. The median of those falls was 0.4 eV (17% of the gap), and the largest 1.9 eV. Counting unstable charges too, 27 of 424 states fell by over 0.1 eV. This record's values include no such further random structures.", "To scale any error here, 0.1 eV is 2.5% of this crystal's gap in HSE06. The tests and other runs of ours that the methods' notes cite mostly used earlier builds of the programs."], "on r²SCAN": ["Aligned by the mean electrostatic potential, HSE06's valence-band top lies 0.70 eV below r²SCAN's, and its conduction-band bottom 0.35 eV above r²SCAN's, whose gap is 3.01 eV with the supercell's settings. Unless it is said below, a deep level stays put while those edges move, so its depth changes by that edge's shift.", "With r²SCAN, VASP also relaxed the states that are stable or nearly so in a larger supercell, of 168 atoms whose images lie 12.8 Å apart, and corrected them likewise. That changed their energies by −0.05 eV at +1, −0.04 eV at 0 and −0.09 eV at 0 with the electron trapped. The results include those changes, while the structures are the first cell's. Any other charge takes the change of the nearest one that was repeated without a trapped carrier. Counting from the valence-band top, the first cell alone gave (+1/0) at 3.88 eV.", "At the level (+1/0) the electron is localised on a single Nb (one with 6 O neighbours), though it is at the point of spreading. Its energy is taken from the orbital that it fills, in the distorted cell with that orbital empty, since r²SCAN would spread it out, and moves with the conduction-band bottom from r²SCAN to HSE06. It isn't known whether the defect can turn negative, since no starting structure put a second electron into the first one's distortion.", "At a charge of +1, it has 6 O at 2.05 to 2.42 Å. At a charge of 0 the defect has the localised electron. 54% of its orbital is on one Nb, with 15% in all on two more Nb nearby. The first Nb's 6 bonds to O, of 1.81 to 2.27 Å, change by between −0.01 and +0.12 Å.", "From its element at 0 K, whatever else that would form, it costs 2.23 eV less.", "At a charge of 0 the defect can capture a hole from the valence-band top, which frees 3.85 eV. Its luminescence isn't settled, since its relaxation energy depends too much on the supercell. The atoms then move, by 1.2 amu^½ Å in mass-weighted distance. Any error in HSE06's gap passes into these energies.", "O₂ is taken as no richer than at 1000 K and 1 bar, and all else is at 0 K. With the Fermi level less than 2.17 eV above the valence-band top its energy is below zero, so it would form until it had pushed the Fermi level back.", "In such a compound of Nb, HSE06's gap may be too wide as well as too narrow, and the levels' depths err with it. The edges' error also passes into the formation energies of charged states, and of those with a shallow or localised carrier.", "The chemical potentials rest on energies at 0 K in r²SCAN, by our DFT code, of the elements, the host and any competing phases, each relaxed within its symmetry and searched for lower magnetic states in small cells. Those phases were picked from lists of known and predicted crystals by earlier calculations and learned potentials' estimates, so one may have been missed. Unmeasured cells that seem to be only the host with a little of the guest weren't counted."], "on HSE06": ["Our DFT code then relaxed the perfect cell and four of the defect's structures in HSE06, on the same lattice. The perfect cell's atoms moved by up to 0.11 Å, which gained 1.05 eV, and the defect's structures were given the same moves beforehand. The valence-band top and the gap of 4.08 eV are HSE06's by our DFT code for the crystal's own cell, whose atoms were relaxed likewise, but on a k-mesh and with its symmetry kept. That widened the gap by 0.02 eV.", "A carrier is widely spread in the hybrid. Such an electron's level is less sure.", "At each structure's end our DFT code searched for a lower electronic state, with the net spin free. The atoms were held in that search, so it can miss a state that is lower only once they have moved. For the states that count it found none more than 0.03 eV lower.", "With r²SCAN, VASP also relaxed the states that are stable or nearly so in a larger supercell, of 168 atoms whose images lie 12.8 Å apart, and corrected them likewise. That changed their energies by −0.05 eV at +1 and −0.09 eV at 0. HSE06 wasn't run in that cell, and its energies at those charges are given the same changes. Any other charge takes the change of the nearest one that was repeated without a trapped carrier. Where its own electron is spread and not trapped, that state takes the change of the one without it.", "As the Fermi level rises through the gap, the defect's charge goes from +1 to 0. (+1/0) lies 3.98 eV above the valence-band top and 0.10 eV below the conduction-band bottom. No negative state was found to be stable in the gap (but no starting structure put a second electron into the first one's distortion).", "Counting from the valence-band top, the study from r²SCAN's energies, in HSE06's gap of 4.06 eV on r²SCAN's structure, has (+1/0) at 3.85 eV. That study's energy at a charge of 0 isn't plain r²SCAN's, whose self-interaction tends to spread a carrier. The trapped electron's energy is taken from its orbital, as calculated in the same structure without that carrier.", "At a charge of +1, it has 6 O at 2.08 to 2.46 Å. At a charge of 0, with one unpaired electron and 55% of the atoms' spin on one Nb, it has 6 O at 2.08 to 2.45 Å.", "The defect's own relaxation in HSE06 gained 0.06 eV at +1 and 0.08 eV at 0. At a charge of 0 a carrier has a wide orbital, which in so small a cell gains up to 0.15 eV too much by exchange with itself, so it may be bound that much less.", "These further numbers aren't settled. A state at a charge of −1 isn't counted, since a carrier is held only weakly or loosely, and a distortion that wasn't calculated might trap it. If it is counted, then by HSE06's own states, at +1, 0 and −1, the uncounted state at a charge of −1 misses being stable by 0.10 eV. The energy of so spread an electron depends on the cell. At its one k-point, the perfect crystal's lowest empty level lies 0.18 eV above the conduction-band bottom, and the electron gains up to 0.15 eV by exchange with itself.", "In such a compound of Nb, HSE06's gap may be too wide as well as too narrow, and the levels' depths err with it."], "on DD-RSH-CAM": ["Our DFT code then relaxed the perfect cell and four of the defect's structures in DD-RSH-CAM, on the same lattice. The perfect cell's atoms moved by up to 0.15 Å, which gained 1.89 eV, and the defect's structures were given the same moves beforehand. The valence-band top and the gap of 4.82 eV are DD-RSH-CAM's by our DFT code for the crystal's own cell, whose atoms were relaxed likewise, but on a k-mesh and with its symmetry kept. That hardly changed the gap. DD-RSH-CAM's share of exact exchange falls from 100% at short range to 18% at long range, which is the inverse of the crystal's electronic permittivity, and is half way between at 0.3 Å. Where a band edge is made of d levels whose shell isn't full, DD-RSH-CAM's gap can be far too wide: by 1 to 3 eV in the monoxides from MnO to NiO (Liu et al., 2020, J. Phys.: Condens. Matter 32, 015502). In our tests it is 0.7 eV too wide in TiO₂, whose shell is empty, and in LiCoO₂, whose cobalt has no moment, it is 6.5 eV where HSE06 gives 4.2.", "At each structure's end our DFT code searched for a lower electronic state, with the net spin free. The atoms were held in that search, so it can miss a state that is lower only once they have moved. For the states that count it found none more than 0.03 eV lower.", "With r²SCAN, VASP also relaxed the states that are stable or nearly so in a larger supercell, of 168 atoms whose images lie 12.8 Å apart, and corrected them likewise. That changed their energies by −0.05 eV at +1 and −0.09 eV at 0. DD-RSH-CAM wasn't run in that cell, and its energies at those charges are given the same changes. Any other charge takes the change of the nearest one that was repeated without a trapped carrier. Where its own electron is spread and not trapped, that state takes the change of the one without it.", "As the Fermi level rises through the gap, the defect's charge goes from +1 to 0. (+1/0) lies 4.42 eV above the valence-band top and 0.40 eV below the conduction-band bottom. No negative state was found to be stable in the gap (but no starting structure put a second electron into the first one's distortion).", "Counting from the valence-band top, the study from r²SCAN's energies, in HSE06's gap of 4.1 eV, has (+1/0) at 3.85 eV. That puts (+1/0) 0.21 eV below HSE06's conduction-band bottom. That study's energy at a charge of 0 isn't plain r²SCAN's, whose self-interaction tends to spread a carrier. The trapped electron's energy is taken from its orbital, as calculated in the same structure without that carrier.", "At a charge of +1, it has 6 O at 2.07 to 2.46 Å. At a charge of 0, with one unpaired electron and 65% of the atoms' spin on one Nb, it has 6 O at 2.07 to 2.46 Å.", "The defect's own relaxation in DD-RSH-CAM gained 0.11 eV at +1 and 0.14 eV at 0.", "At a charge of 0 the defect can capture a hole from the valence-band top, which frees 4.42 eV. The atoms then move, by 1.3 amu^½ Å in mass-weighted distance, and give 0.82 eV to phonons, so the emission peaks at 3.60 eV. Of that relaxation, 0.28 eV is the correction for the cell's size, mostly for the ions' polarisation beyond it. The motion and its forces are only those within the cell. By the forces that set off that motion, the phonons' mean energy is 92 meV, and so the Huang–Rhys factor is 8.9. That makes the band 0.65 eV wide at half its height in the cold, and 0.67 eV at 300 K. The two states' parabolas cross 3.9 eV up, which is the classical barrier to capture without light. Any error in DD-RSH-CAM's gap passes into these energies. Stiff modes rule the phonons' mean energy, so the Huang–Rhys factor is a lower bound. This hybrid's light, as it's calculated here, wasn't checked against measurement.", "These further numbers aren't settled. A state at a charge of −1 isn't counted, since a carrier is held only weakly or loosely, and a distortion that wasn't calculated might trap it. If it is counted, then by DD-RSH-CAM's own states, at +1, 0 and −1, the uncounted state at a charge of −1 misses being stable by 0.05 eV. The energy of so spread an electron depends on the cell. At its one k-point, the perfect crystal's lowest empty level lies 0.21 eV above the conduction-band bottom, and the electron gains up to 0.34 eV by exchange with itself."]}, "run_times": ["HSE06 single point, with a search for lower states, in our DFT code (70 atoms): 479 s on 8 vCPUs (Intel Xeon).", "HSE06 relaxation, with a search for lower states, in our DFT code, 5 runs (70 to 71 atoms): 417 to 2,540 s each on 8 vCPUs (AMD EPYC, Intel Xeon).", "HSE06 band edges of the host in our DFT code (14 atoms): 23 s on 16 vCPUs (AMD EPYC).", "HSE06 relaxation of the host's own cell in our DFT code (14 atoms): 71 s on 8 vCPUs (AMD EPYC).", "HSE06 band edges of the host in our DFT code (14 atoms): 105 s on 8 vCPUs (Intel Xeon).", "DD-RSH-CAM single point, with a search for lower states, in our DFT code, 2 runs (70 to 71 atoms): 198 to 820 s each on 8 vCPUs (Intel Xeon).", "DD-RSH-CAM relaxation, with a search for lower states, in our DFT code, 5 runs (70 to 71 atoms): 538 to 10,974 s each on 8 vCPUs (AMD EPYC, Intel Xeon).", "DD-RSH-CAM band edges of the host in our DFT code (14 atoms): 26 s on 16 vCPUs (AMD EPYC).", "DD-RSH-CAM relaxation of the host's own cell in our DFT code (14 atoms): 243 s on 8 vCPUs (Intel Xeon).", "DD-RSH-CAM band edges of the host in our DFT code (14 atoms): 176 s on 8 vCPUs (Intel Xeon).", "HSE06 single point of a reference in our DFT code (1 atoms): 18 s on 8 vCPUs (AMD EPYC).", "r²SCAN single point, with a search for lower states, in our DFT code, 3 runs (70 to 71 atoms): 42 to 120 s each on 8 vCPUs (AMD EPYC, Intel Xeon).", "r²SCAN single point of a reference in our DFT code (1 atoms): 4 s on 8 vCPUs (AMD EPYC)."]}